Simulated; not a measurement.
{"step": "the O vacancy + H₂ → 2 H on its cations", "site": "a vacancy of O", "place": "7.3 Å into the bixbyite In₂O₃ from interface 1, bixbyite In₂O₃(001) under amorphous Al₂O₃", "stack": "amorphous Al₂O₃ on bixbyite In₂O₃(001)", "series": ["the reactions of one O vacancy (at O53, a vacancy of O) in a stack of amorphous Al₂O₃ on bixbyite In₂O₃(001), by the reagent", "the step the O vacancy + H₂ → 2 H on its cations, at the O vacancy of bixbyite In₂O₃ in a stack of amorphous Al₂O₃ on bixbyite In₂O₃(001), by its depth at interface 1, bixbyite In₂O₃(001) under amorphous Al₂O₃"], "model": "The clean cell has 230 atoms and is 10.2 × 10.2 Å in the plane. It repeats 15 Å of bixbyite In₂O₃ and 12 Å of amorphous Al₂O₃, with no vacuum. The periodic stack has 15 Å of bixbyite In₂O₃(001), at its own lattice, and 12 Å of amorphous Al₂O₃, with two abrupt interfaces and no hydrogen. The glass was melted and quenched between the crystal's faces, with springs to keep the crystal whole, on the learned potential NEP89, and then annealed on the learned potential PET-MAD, while a restraint kept the layers from polarising along the normal. This one was chosen from 8 that r²SCAN relaxed, by their energies, gaps, built-in fields and odd coordinations. r²SCAN aged it by keeping whichever of 140 local disturbances lowered it, and relaxed its atoms and its period. It is one model of many possible local structures. The disorder of so small a cell leaves a built-in field of about 0.5 V/nm in the film, in HSE06, which shifts its levels with depth.", "method": "Plane-wave PAW DFT in our DFT code, with waves that fade out about a cutoff of 510 eV and end at 561, the one k-point (¼, ¼, ¼) and 0.01 eV of Gaussian smearing. A model of springs sketched routes for this step, with its possible partners and the sides from which they meet. PET-MAD and another learned potential followed those, and proposed 5 routes. The meta-GGA r²SCAN took a single point at each one's top, and relaxed the ends of the lowest 4, with all atoms free in a fixed lattice. It ran a climbing-image nudged elastic band of five inner images on 3 of them, and the one with about the lowest top is given, with a preference for the named bonds and for low ends. The screened hybrid HSE06 then relaxed that route's ends and band again. The values in the double range-separated hybrid HISS are single points on HSE06's structures. The values in r²SCAN+rVV10 and the GGA RPBE are single points on r²SCAN's structures. The periodic images of each stage's fitted dipole are removed by this study's own model of layered dielectrics. Every functional's start, top and end were solved with a search for lower electronic states. This is one step at one site of one model, and another mechanism can be lower. The energies have no vibrations, tunnelling or temperature.", "known_errors": "Against 10 measured activation energies of H₂'s reaction with dangling bonds and of the H's loss, with zero-point terms, HSE06 was 0.35 eV off on average (16% of their size). That missed our marks, but beat predicting no change between like cases. The others' mean misses were: HISS 0.36 eV (17%), r²SCAN 0.39 eV (18%). At the Si and Ge of a channel, its barriers counted from H₂ in the gas were on average 0.33 eV too low (21%), and its energies to free an H atom 0.48 eV too high (18%). Some of the measured barriers count from H₂ dissolved in the oxide, which could move that first error by 0.1 eV (6%) either way. Those are all in Si, SiGe, SiC or SiO₂, and no other material's, passivant's or step's energy was checked. In 162 cases drawn at random, a wider search from another seed found a top over 0.1 eV lower in r²SCAN for 11, by up to 1.05 eV (65% of its barrier). In 124 cases, VASP's r²SCAN barrier on the same structures differed by 0.01 eV on average (0.9%). A site alone was relaxed once from the clean stack's structure, with no search for lower forms. ", "notes": ["In HSE06 and r²SCAN the program warned that an end may lie above its minimum, which would make the barrier from it too low.", "In HSE06 and r²SCAN an atom over 5 Å away moves by over 0.4 Å between the ends, so the energies may include a change in the stack itself.", "In HSE06 the path dips at least 0.09 eV under its start on that side of the top, so the barrier from that dip is higher.", "In HSE06, HISS, r²SCAN, r²SCAN+rVV10 and RPBE the start has two electrons in the stack's own bands, or on atoms further from the site. Its energy then may depend on this thin cell, so no barrier or reaction energy uses it."], "conventions": "The reaction energy is the end's less the start's. Each is this route's own local minimum, with the reactants or the products side by side, and their lowest form can lie well under it. Atoms keep their numbers in the clean stack, but for added ones and the site's own H, which follow those, and z runs across the layers. Each near atom is given in one periodic image, so a bond may cross the cell's edge. An IAO charge is an atom's charge in our DFT code's intrinsic atomic orbitals.", "bonds_in_HSE06": {"broken": ["Al128–O204", "Al133–O196", "H231–H232"], "formed": ["In22–H232", "In26–H231", "In27–H231", "In27–H232", "Al133–O230", "Al139–O204"]}, "reverse_barrier_eV": {"HSE06": 1.43, "HISS": 1.7, "r²SCAN": 1.36, "r²SCAN+rVV10": 1.34, "RPBE": 1.14}, "eV over the neutral site alone and H₂ in the gas": {"top": {"HSE06": 1.96, "HISS": 1.89, "r²SCAN": 1.79, "r²SCAN+rVV10": 1.68, "RPBE": 2.34}, "end": {"HSE06": 0.53, "HISS": 0.18, "r²SCAN": 0.43, "r²SCAN+rVV10": 0.34, "RPBE": 1.2}}, "paths": {"HSE06": {"distance_along_it_angstrom": [0.0, 2.34, 3.4, 3.76, 5.4, 6.6, 7.91], "uncorrected_energy_eV": [0.0, -0.08, -0.09, -0.07, 0.46, -1.0, -0.97], "lengths_angstrom": {"In19–H231": [3.42, 3.74, 3.27, 3.44, 3.03, 3.08, 3.08], "In22–H231": [2.73, 3.76, 3.82, 3.91, 3.14, 3.56, 3.56], "In22–H232": [2.58, 3.83, 3.71, 3.43, 2.2, 1.84, 1.84], "In26–H231": [2.57, 2.32, 2.28, 2.28, 1.95, 1.87, 1.87], "In27–H231": [2.32, 2.36, 2.34, 2.42, 2.26, 2.0, 2.0], "In27–H232": [2.39, 2.33, 2.37, 2.27, 2.15, 2.08, 2.06], "Al128–O204": [1.99, 2.0, 2.0, 2.0, 2.0, 1.99, 2.69], "Al133–O196": [2.17, 2.17, 2.17, 2.17, 2.17, 2.15, 2.91], "Al133–O230": [2.87, 2.88, 2.87, 2.88, 2.88, 2.89, 2.17], "Al139–O204": [2.47, 2.47, 2.47, 2.47, 2.47, 2.47, 2.03], "H231–H232": [0.76, 0.74, 0.74, 0.75, 1.0, 2.21, 2.23]}}, "r²SCAN": {"distance_along_it_angstrom": [0.0, 1.11, 2.06, 3.03, 3.95, 5.07, 6.25], "uncorrected_energy_eV": [0.0, 0.01, 0.05, -0.02, 0.0, 0.53, -0.86], "lengths_angstrom": {"In19–H231": [3.41, 3.37, 3.07, 3.05, 2.92, 3.0, 3.09], "In22–H231": [2.7, 3.18, 3.27, 3.85, 3.64, 3.12, 3.58], "In22–H232": [2.54, 3.29, 4.0, 3.6, 3.19, 2.2, 1.85], "In26–H231": [2.59, 2.32, 2.22, 2.26, 2.24, 1.95, 1.87], "In27–H231": [2.31, 2.28, 2.22, 2.34, 2.31, 2.24, 1.99], "In27–H232": [2.39, 2.31, 2.38, 2.29, 2.27, 2.16, 2.07], "Al128–O204": [2.02, 2.07, 2.08, 2.16, 2.75, 2.75, 2.77], "Al133–O196": [2.23, 2.42, 2.48, 2.66, 2.9, 2.91, 2.93], "Al133–O230": [2.83, 2.68, 2.64, 2.45, 2.19, 2.17, 2.14], "Al139–O204": [2.42, 2.35, 2.34, 2.26, 2.01, 2.02, 2.01], "H231–H232": [0.76, 0.76, 0.75, 0.75, 0.75, 0.99, 2.23]}}}, "hydrogen's_vibrations_in_r²SCAN": {"moving_atoms_with_all_others_held": ["H231", "H232"], "harmonic_modes_per_cm": {"start": [234, 411, 672, 692, 833, 4006], "top": ["1012i", 547, 841, 919, 1098, 1174], "end": [532, 637, 706, 904, 1432, 1638], "H₂ in the gas": [4437]}, "zero_point_energy_to_add_eV": {"barrier": {"H": -0.141, "D": -0.1}, "top_over_H₂_in_the_gas": {"H": 0.01, "D": 0.01}, "reverse_barrier": {"H": -0.079, "D": -0.056}, "reaction_energy": {"H": -0.062, "D": -0.044}}}, "rates": {"about": "Estimates as (kT/h) exp(−barrier/kT), with any zero-point term above, and with no entropy or tunnelling. They are for atoms that already lie as at that end, so the supply of a reactant isn't in them. A barrier under 0.15 eV has none, nor has a path with no top between its ends, or an end that is held or that lies over a dip. The isotope ratio is from the harmonic partition functions of the modes above. An error of 0.1 eV is a factor of 18 at 125 °C, and of 6 at 400 °C.", "reverse at 125 °C": {"log10_per_second": {"HSE06": -4.2, "HISS": -7.6, "r²SCAN": -3.3, "r²SCAN+rVV10": -3.0, "RPBE": -0.5}, "spread_in_decades": 7.1, "rate_over_that_with_D_for_every_moving_H": 2.2}, "reverse at 400 °C": {"log10_per_second": {"HSE06": 3.0, "HISS": 1.0, "r²SCAN": 3.6, "r²SCAN+rVV10": 3.7, "RPBE": 5.2}, "spread_in_decades": 4.2, "rate_over_that_with_D_for_every_moving_H": 1.7}}, "electrons_in_HSE06": {"gap of bixbyite In₂O₃, eV": 2.6, "start": {"iao_charges": {"H231": 0.11, "H232": -0.03, "In27": 1.18, "In22": 1.17, "In26": 1.18, "In19": 1.16}}, "top": {"iao_charges": {"H231": -0.14, "H232": 0.01, "In27": 1.14, "In22": 0.86, "In26": 1.14, "In19": 1.15}, "localised orbitals over the valence edge of bixbyite In₂O₃": [{"eV": 2.66, "spin": "both", "filling": 1.0, "largest_shares": {"H232": 0.18, "H231": 0.17, "In22": 0.14, "O75": 0.06}}]}, "end": {"iao_charges": {"H231": -0.24, "H232": -0.23, "In27": 1.11, "In22": 1.11, "In26": 1.11, "In19": 1.2}, "localised orbitals over the valence edge of bixbyite In₂O₃": [{"eV": 0.92, "spin": "both", "filling": 1.0, "largest_shares": {"H231": 0.29, "H232": 0.17, "O70": 0.05, "O84": 0.05}}]}}, "ends_in_HSE06": {"start": [{"atom": "H231", "bonds_angstrom": {"H232": 0.761}}, {"atom": "H232", "bonds_angstrom": {"H231": 0.761}}, {"atom": "In27", "bonds_angstrom": {"O71": 2.095, "O68": 2.123, "O50": 2.143, "O84": 2.148, "O57": 2.164}}, {"atom": "In22", "bonds_angstrom": {"O77": 2.074, "O75": 2.112, "O58": 2.165, "O52": 2.168, "O63": 2.173}}, {"atom": "In26", "bonds_angstrom": {"O54": 2.09, "O70": 2.094, "O69": 2.098, "O60": 2.172, "O58": 2.21}}, {"atom": "In19", "bonds_angstrom": {"O61": 2.057, "O60": 2.116, "O75": 2.136, "O50": 2.153, "O78": 2.206}}], "end": [{"atom": "H231", "bonds_angstrom": {"In26": 1.867, "In27": 2.0}, "bond_angles_degrees": [157.4]}, {"atom": "H232", "bonds_angstrom": {"In22": 1.844, "In27": 2.061}, "bond_angles_degrees": [158.4]}, {"atom": "In27", "bonds_angstrom": {"H231": 2.0, "H232": 2.061, "O68": 2.145, "O50": 2.196, "O71": 2.203, "O84": 2.241, "O57": 2.335}}, {"atom": "In22", "bonds_angstrom": {"H232": 1.844, "O77": 2.134, "O58": 2.194, "O52": 2.199, "O75": 2.203, "O63": 2.22}}, {"atom": "In26", "bonds_angstrom": {"H231": 1.867, "O70": 2.125, "O69": 2.134, "O54": 2.213, "O58": 2.221, "O60": 2.229}}, {"atom": "In19", "bonds_angstrom": {"O61": 2.096, "O60": 2.112, "O75": 2.146, "O50": 2.151, "O78": 2.218}}]}, "near_atoms_in_HSE06_angstrom": {"start": {"H232": [-0.02, 0.06, -0.01], "H231": [-0.31, -0.42, 0.51], "In27": [1.89, -1.01, 0.93], "In22": [-1.4, -0.94, -1.94], "In26": [-1.45, 1.88, 0.58], "In19": [1.37, 1.4, -1.85], "O68": [0.16, -1.81, 1.88], "O58": [-2.52, 0.48, -0.75], "O50": [2.66, 0.49, -0.38], "O60": [0.12, 2.67, -0.7], "O69": [-2.19, 0.53, 2.01], "O75": [-0.23, 0.5, -2.95], "O52": [-2.17, -2.3, -0.44], "O84": [2.52, 0.44, 2.39], "O57": [2.43, -2.26, -0.75], "O70": [-0.28, 2.82, 2.04], "In30": [-3.41, -0.91, 0.78], "O63": [0.16, -2.27, -2.68], "In37": [-1.2, -0.93, 3.39], "In32": [-1.23, -3.46, 1.1], "In35": [1.36, 2.0, 3.34], "O78": [2.56, 0.1, -3.17], "O54": [-2.65, 3.29, -0.38], "O86": [0.24, 0.43, 4.2], "O71": [2.98, -2.4, 2.06], "In29": [0.97, 4.17, 0.8], "O77": [-2.62, -1.99, -3.25], "In13": [1.03, -0.96, -4.2], "O61": [2.42, 2.88, -2.8], "In34": [1.3, -3.09, 3.4], "In17": [-3.79, -3.15, -1.79], "In33": [3.95, -0.9, 3.38], "In25": [3.87, -3.49, 0.43], "Al139": [-1.58, 1.24, -9.41], "Al133": [-0.53, 2.6, 11.43], "O204": [-1.4, 1.06, -11.86], "O230": [2.32, 2.98, 11.43], "O196": [-2.01, 1.26, 12.28], "Al128": [-2.23, 2.54, -12.91]}, "top, those over 0.1 Å from the start": {"H231": [0.09, 0.55, 0.82], "In27": [1.72, -1.0, 0.81], "In22": [-1.05, -0.99, -1.66], "O69": [-2.27, 0.56, 2.07], "O75": [-0.2, 0.54, -3.11], "O52": [-2.25, -2.38, -0.35], "O63": [0.28, -2.36, -2.81], "O71": [2.9, -2.36, 1.98], "O77": [-2.48, -1.9, -3.09]}, "end, those over 0.1 Å from the start": {"H232": [0.32, -0.71, -0.77], "H231": [0.3, 0.65, 0.99], "In27": [1.61, -0.85, 0.83], "In22": [-1.19, -1.02, -1.79], "In26": [-1.21, 1.67, 0.58], "O68": [0.08, -1.86, 1.94], "O50": [2.78, 0.51, -0.43], "O60": [0.2, 2.73, -0.78], "O75": [-0.21, 0.5, -3.06], "O63": [0.23, -2.39, -2.81], "O54": [-2.56, 3.18, -0.31], "O71": [2.86, -2.28, 1.94], "O77": [-2.53, -1.96, -3.16], "Al139": [-1.49, 1.14, -9.53], "Al133": [-0.11, 2.8, 11.33], "O204": [-1.13, 0.85, -11.51], "O230": [2.05, 2.89, 11.26], "O196": [-2.09, 1.1, 12.63], "Al128": [-2.32, 2.68, -13.08]}}, "other_routes_in_r²SCAN": ["Its top lies 0.00 eV over the given one's.", "Its top lies 0.00 eV over the given one's."], "run_times": ["r²SCAN relaxation in our DFT code (230 atoms): 73 s on 16 vCPUs (AMD EPYC).", "r²SCAN single point with a search for lower states in our DFT code, 5 runs (229 to 231 atoms): 99 to 225 s each on 16 vCPUs (AMD EPYC, Intel Xeon).", "sketches of the reaction's routes from a model of springs: 5 s on 2 vCPUs (AMD EPYC).", "searches for saddles and their ends with a learned potential, and not DFT (231 atoms): 31 s on one shared H100.", "r²SCAN single point in our DFT code, 5 runs (231 atoms): 41 to 49 s each on 16 vCPUs (AMD EPYC, Intel Xeon).", "r²SCAN relaxation of a reaction's end in our DFT code, 10 runs (229 to 231 atoms): 68 to 160 s each on 16 vCPUs (AMD EPYC, Intel Xeon).", "search of the reaction's routes with the learned potential PET-MAD (231 atoms): 1,167 s on 16 vCPUs (AMD EPYC).", "r²SCAN elastic band in our DFT code, 3 runs (231 atoms): 546 to 1,672 s each on 16 vCPUs (AMD EPYC, Intel Xeon).", "HSE06 relaxation in our DFT code (230 atoms): 186 s on 16 vCPUs (AMD EPYC).", "HSE06 single point with a search for lower states in our DFT code (230 atoms): 371 s on 32 vCPUs (AMD EPYC).", "HSE06 relaxation of a reaction's end in our DFT code, 3 runs (229 to 231 atoms): 11 to 13 s each on one H200.", "HSE06 elastic band in our DFT code (231 atoms): 138 s on one H200.", "HSE06 single point with a search for lower states in our DFT code, 4 runs (229 to 231 atoms): 27 to 37 s each on one H200.", "HISS single point with a search for lower states in our DFT code, 4 runs (229 to 231 atoms): 43 to 58 s each on one H200.", "HISS single point with a search for lower states in our DFT code (230 atoms): 462 s on 32 vCPUs (AMD EPYC).", "RPBE single point with a search for lower states in our DFT code, 5 runs (229 to 231 atoms): 65 to 168 s each on 16 vCPUs (AMD EPYC, Intel Xeon).", "r²SCAN+rVV10 single point with a search for lower states in our DFT code, 5 runs (229 to 231 atoms): 84 to 184 s each on 16 vCPUs (AMD EPYC, Intel Xeon).", "r²SCAN displacements of hydrogen in our DFT code, 3 runs (231 atoms): 182 to 252 s each on 16 vCPUs (AMD EPYC)."]}